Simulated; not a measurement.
{"film": "Mo3Si", "face": "Mo₃Si(110)", "precursor": "MoI4", "co_reactants": ["Si3H8"], "about": "A calculated cycle of thermal atomic layer deposition (ALD), in growth on one face of the film itself, so it says nothing of nucleation on another material. Its values are calculated, and use a measurement only where they say so. The precursor and the process may never have been tried, and volatility wasn't calculated. * marks an adsorbed species, (g) a gas and (s) a solid. Formulas show which atoms are joined, and no multiple bonds.", "caveat": "In rev-vdW-DF2's tests of this slab with Cl, CO and an adatom, a finer k-mesh than the energies' moved an energy of adsorption by up to 0.008 eV (0.5%), a wider cell (where the site was the same) by 0.005 eV (0.3%), and more held layers by 0.05 eV (3.1%), where the percentages are of those energies' mean size.", "series": ["Thermal ALD on Mo₃Si(110) with Si3H8, in which the metal's precursor changes", "Thermal ALD on Mo₃Si(110) from MoI4, in which the co-reactant changes", "Thermal ALD from MoI4 and Si3H8, in which the film or its face changes"], "conditions": "MoI4 at 10 Pa for 2 s, then Si3H8 at 100 Pa for 10 s, each followed by 5 s in vacuum.", "method": {"slab": "The slab was cut from the crystal at rev-vdW-DF2's lattice (a = 4.891 Å), and is 6.7 Å thick, with its lowest 44% of atoms held and Si outermost. In rev-vdW-DF2 it had the lowest surface energy of 15 endings of 5 low-index faces that aren't polar, each in its smallest cell, at chemical potentials midway between those of the film's equilibria with its two neighbouring solids.", "dft": "Plane-wave PAW DFT in our DFT code. Each adsorbed fragment and each step was calculated alone on a slab about 11 to 14 Å wide. Learned potentials proposed poses and paths, and rev-vdW-DF2 gave the structures and the adsorbates' harmonic vibrations. r²SCAN+rVV10, optB88-vdW and RPBE are single points on those. optB88-vdW is close kin to rev-vdW-DF2, so their agreement shows little. RPBE has no dispersion, and can leave a molecule unbound on those structures, which acts as a false barrier to its landing, so its kinetics means little for bulky precursors.", "network": "The steps were listed by rule: the loss of each ligand, the scissions of small fragments, chosen transfers of H and of ligands, and the ways to volatile products. A step outside that list may be faster. A metal complex or silane that any of our cycles doses is taken only in the pose in which it lands, even where a step makes it on the face. Some have a form that is lower by 0.2 to about 2 eV, so such a step can be far too slow.", "rates": "Harmonic transition-state theory, on the adsorbates' own modes less a saddle's lowest, with those under 50 cm⁻¹ raised to that, and ideal gases with their full entropy. There's no tunnelling, and equivalent paths count once. Diffusion and a molecule's landing in its adsorbed state are assumed to have no barrier. An atom joins or leaves a solid, with no barrier, as a bare adatom. On a flat face a lone one usually lies well above the solid, so the last ligand may leave more easily at a real step or island. A metal atom can also do so with one of the face's O, as at a kink, and in a further run with one halogen. Either can give etching, which may or may not be real. Where DFT's layers of a compound film's own elements, or of Al or Zn, gather into islands, atoms also pass straight between those and the solids, which can speed etching as well as growth, though a step's values are a lone adatom's. Other atoms first have to leave theirs.", "simulation": "Our own mean-field rate equations, with 15 sites a nm² and nothing fitted to measurements, ran from the clean face for up to 100 cycles. Residues can go on building up for thousands, so even a growth that isn't marked as still changing may later fall, or stop. By-products never return, one with a metal, Si or B but no C or H leaves no faster than its vapour pressure in that functional allows (where it isn't also a reactant, and the calculated solids and 100 Pa of O2 can make it up; RPBE's is often many powers of ten above the others', and can give false etching), and the face keeps its structure. In a cycle, residues stay on top and block the face, and a solid that their chemical potentials favour is only noted. The precursor was also run by itself, on the steps that all its cycles on this face share, and once more with its metal's carbides, nitrides, oxides and phosphides free to grow and one atomic layer of the film within reach. Any carbon of its own can also become graphite, with no barrier, in a third such run, and in no other. In those three its own O, and its N except on a nitride, are crowded as its other fragments are. No other solid has a surface of its own, so the model can miss the growth of an oxide that ends a real window. The cycles ended sooner only where they repeated exactly, or were very slow to integrate. Any others are marked as still changing if their deposit varied by over 5% plus 0.005 atoms a nm² in the last 30, unless they swing. A swing's mean can depend on the time steps. The metal and each calculated compound of the film's two elements can grow, with no barrier to nucleation or to mixing, though a bare metal atom reaches a compound only through its pure solid, and one atomic layer of the earlier film can react in each cycle, or in the whole of a reactant's run by itself. Many windows rest on that depth. Si or B that nothing takes up stays adsorbed, so its dose limits itself by assumption. Bare foreign adatoms that are under 1e-20 a site name no solid, unless the face also holds islands of them, or bare carbon chains.", "crowding": "A fragment's binding weakens as in DFT's layers of it, or of one with the same two or more atoms other than H, and steeply beyond the densest, which a small cell can make too sharp for a large ligand. Any other, and NH3, is raised by the layer's spreading pressure times its van der Waals footprint, and if it's volatile by at most its binding. Any attraction in DFT's layers is left out, unless single atoms gather into islands. A gas with a calculated vapour pressure counts as volatile above 1e-4 Pa, a sharp switch that can itself start or stop the growth. Only this cycle's own layers lend their curves, so another cycle on this face may crowd the same fragment differently. A molecule that may lie on top of the layer takes almost no room, so one that evaporates slowly can pile up past a layer. A metal complex's saddle is raised as its reactants are, and any other by the mean of its two sides. There are no hydrogen bonds between unlike species, so NH3 and H2O are hindered too much. In 5678 of our rev-vdW-DF2 calculations of a fragment or a saddle in a layer of another, made after this rule was chosen, the mean rise was 0.52 eV, and 0.80 eV by this rule, whose mean error was 0.50 eV (77% of the rises' mean size). 40% of those layers were of O, CO, Cl or F, and 75% on pure metals. A full layer can jam, since a step's products need their whole size in it, which can give a false lack of growth. Growth can be very sensitive to those sizes: making one residue 7% smaller cut one cycle's a hundredfold, and giving fragments that differ only in H their own sizes, in place of one, moved some onsets by over 200 K, in several functionals alike. The model also assumes that H crowds only H, that bare metal atoms crowd only each other, that a co-reactant's own O, N, halogen, Si, B, Al or Zn species crowd only each other (but for O beside a halide or oxide precursor), and that all the rest crowd each other. In DFT's layers those groups do crowd each other. The assumption stands in for a real layer's defects and for reactions on top of it, so the groups' amounts can add up to more than a real face holds. One further run has a single group."}, "checks_against_measurements": ["This model missed our pass mark against published processes (70% of each outcome right, and temperatures within 50 K, better than guessing their median and 75% in order). So did an earlier version, whose cases guided its changes. It ran at its own doses, on flat faces, and is fitted to no case, but wasn't built blind to any. Growth counted, self-limited or not, at any temperature that the paper tried, unless one foreign solid stayed favoured. The figures are rev-vdW-DF2's. Its new cases are too few for a pass. Of 6 processes that grew the metal, it grew it in 3, but all of those are just old cases with one more dose. In 6 that grew an oxide or a nitride, it grew no metal, but nothing else either. For 7 precursors, its temperatures of decomposition were a mean 219 K from the published ones (42% of the absolute temperature; +162 K with its sign), or 120 K (23%; +40 K) if their carbon can become graphite, against 85 K for guessing their median. Many of the published ones are only upper bounds, and one is disputed. On the old cases, which are no test of the changes, it grew the metal in 19 of the 24 that did (RPBE in 4, and rev-vdW-DF2 in 2 if every adsorbate crowds every other), and wrongly in 3 of the 11 that didn't. It was off by 78 K (16%; +58 K) in 18 lowest reported temperatures of growth, against 47 K for guessing, and by 267 K (50%; +255 K) in 8 of decomposition, or 126 K (24%; +37 K) with graphite, against 86 K. Temperatures outside 50 to 650 °C count as those ends, and without graphite 9 of the 15 precursors didn't decompose below 650 °C. Most of the processes that grew the metal burn the ligands of Ru, Rh or Ir, and none confirms the model's growth from a chloride, or of a silicide or an aluminide.", "Against the tabulated enthalpies of 26 whole reactions of 12 precursors (halides, carbonyls and RuO₄), for each molecule of precursor, the mean absolute error was 1.57 eV (47% of the mean size) in rev-vdW-DF2, 1.59 (47%) in r²SCAN+rVV10, 1.94 (57%) in optB88-vdW and 1.76 (52%) in RPBE. Every one was too far uphill in every method, so the methods' spread doesn't show this error. VASP repeated three of them in all but RPBE, and was a further 0.05 to 0.36 eV uphill (2% to 13% of the error). In rev-vdW-DF2, 93 differences between them of over 0.3 eV (5.1 on average) were 15% off, and 95% had the right sign. So rev-vdW-DF2 missed our pass mark (0.5 eV and 15%). For 3 that burn two precursors' ligands, the mean absolute error was 5.53 eV (8.9% of the mean size) in rev-vdW-DF2, 4.46 (7.1%) in r²SCAN+rVV10, 5.67 (9.1%) in optB88-vdW and 4.88 (7.8%) in RPBE. So rev-vdW-DF2 missed our pass mark (the same).", "Against 15 barriers of small molecules on Ru, Rh, Ir and NiAl, derived from measurements (three are those of functionals that match molecular beams, one of them RPBE), the mean absolute error was 0.41 eV (46% of the mean size) in rev-vdW-DF2, 0.50 (55%) in r²SCAN+rVV10, 0.35 (39%) in optB88-vdW and 0.16 (18%) in RPBE. On average rev-vdW-DF2 put the 7 from the gas 0.56 eV (77%) too low, the 5 splittings on the surface 0.29 eV (31%) too low and the 3 recombinations 0.28 eV (22%) too high. In rev-vdW-DF2, 29 differences between them of over 0.2 eV (0.87 on average) were 58% off, and 86% had the right sign. So rev-vdW-DF2 missed our pass mark (0.2 eV and 25%, with differences under 50% off and 85% right in sign). RPBE met it. Trends between faces are barely tested. No measured case had a halogen, a precursor or a large ligand, or was on Mo or a silicide.", "Against 9 binding energies of H, O and small molecules on Ru, Rh and Ir, derived from measurements, the mean absolute error was 0.33 eV (29% of the mean size) in rev-vdW-DF2, 0.49 (43%) in r²SCAN+rVV10, 0.33 (29%) in optB88-vdW and 0.29 (25%) in RPBE. In rev-vdW-DF2, all of them were too strong. RPBE's error is mostly that of NH₃ and two alkanes, which it binds too weakly or not at all. In rev-vdW-DF2, 7 differences between them of over 0.2 eV (0.61 on average) were 25% off, and 100% had the right sign. So rev-vdW-DF2 missed our pass mark (0.2 eV and 25%, with differences under 50% off and 85% right in sign). Trends between faces are barely tested. No measured case had a halogen, a precursor or a large ligand, or was on Mo or a compound."], "this_network": {"fragments": 31, "steps": {"with a saddle": 34, "with no saddle on their lowest proposed path": 2, "with an estimated top": 6, "dropped, since a fragment of theirs falls apart by itself": 1}, "layers": 6}, "how_steps_are_given": "Each functional's list is the reaction energy and the barrier (electronic, in eV), and log10 of the rate constant per second at 200, 300 and 400 °C. All are for the bare face, and count from reactants that lie apart, so crowding changes them. A rate is the constant times each reactant's coverage, and a landing's is for one site at its dose's pressure. The bonds and the prefactor are rev-vdW-DF2's, and the prefactor goes with the electronic barrier at 300 °C. The lists of fastest steps rank only scissions, chosen transfers and desorption, and not additions or most other reverse steps, which may be faster.", "cycle": {"simulation": "rev-vdW-DF2's at 125 °C", "outcome": "self-limited growth, off the film's composition", "its last cycle's balance for each Mo atom, to two figures, without traces but with side reactions, which an endless supply of gas can make huge": "MoI4(g) + 1.1 Si3H8(g) → MoSi2(s) + 0.8 SiI4(g) + 0.4 SiI2(g) + 4.3 H2(g)", "doubt": "For its gases to leave at 125 °C, the model's crowding has to weaken their binding: SiI4's by at least 1.0 eV and SiI2's by at least 1.5 eV. On a real face they may stay, or react in another way.", "route": "One closed route along that cycle's net flows, for one unit of MoSi2. Others run beside it, so its net reaction needn't be the balance.", "net": {"reaction": "MoI4(g) + Si3H8(g) → MoSi2(s) + SiI4(g) + 4 H2(g)", "electronic energy, and free energy at 200, 300 and 400 °C with each gas at 1 bar, in eV": {"rev-vdW-DF2": [-3.69, -4.96, -5.19, -5.42], "r²SCAN+rVV10": [-3.43, -4.69, -4.92, -5.16], "optB88-vdW": [-3.04, -4.3, -4.53, -4.76], "RPBE": [-2.79, -4.05, -4.28, -4.52]}, "agreement": "The functionals agree on the sign at 300 °C, where they differ by up to 0.91 eV, or 19% of its mean size.", "by_other_methods": {"about": "Enthalpy at 298 K, partly from measurement. The gases and the solid's free atoms are in each method, in Gaussians, with rev-vdW-DF2's vibrations. The atoms condense by their elements' measured enthalpies of sublimation (CRC Handbook, 2000), and a compound forms from its elements in rev-vdW-DF2. It has no spin–orbit coupling, whose lowering of a heavy atom would put deposition further downhill. No rate or simulation uses it. Against the tabulated enthalpies of 12 reductions of gaseous halides and oxides by H₂, the mean absolute error was 0.46 eV (20% of the mean size) in ωB97M-V, 0.55 (23%) in ωB97M(2) and 0.35 (15%) in CCSD(T). So ωB97M-V missed our pass mark (0.5 eV and 15%). On the 26 reactions by which the slabs' methods were checked, the mean absolute error was 0.72 eV (21% of the mean size) in ωB97M-V, 0.85 (25%) in ωB97M(2) and 0.32 (9.4%) in CCSD(T). On the 3 that burn ligands, the mean absolute error was 1.68 eV (2.7% of the mean size) in ωB97M-V, 1.68 (2.7%) in ωB97M(2) and 0.32 (2.1%) in CCSD(T) (on the 1 that gave a value). No scored case had Rh or Ir.", "enthalpy_at_25_°C_eV": {"CCSD(T)": -4.74, "ωB97M-V": -4.88, "ωB97M(2)": -4.36}}}, "doses": [{"dose": "MoI4", "sum": "MoI4(g) + 8/5 Si* → 1/5 Mo5Si3(s) + SiI4(g)", "steps": [{"step": "MoI4(g) → MoI4*", "rev-vdW-DF2": [-4.06, 0.0, 3.5, 3.5, 3.4], "r²SCAN+rVV10": [-3.8, 0.0, 3.5, 3.5, 3.4], "optB88-vdW": [-3.94, 0.0, 3.5, 3.5, 3.4], "RPBE": [-2.04, 0.0, 3.5, 3.5, 3.4]}, {"step": "MoI4* → MoI3* + I*, with no saddle by assumption", "note": "Many starts of MoI4* fell apart as they relaxed on the learned potential PET-MAD, so the simulation lets it split and rejoin with no saddle, beside any path that has one. DFT didn't test that.", "reaction_energy_eV": {"rev-vdW-DF2": -0.88, "r²SCAN+rVV10": -0.88, "optB88-vdW": -0.81, "RPBE": -0.79}}, {"step": "MoI3* → MoI2* + I*", "rev-vdW-DF2": [0.12, 0.26, 9.5, 9.9, 10.3], "r²SCAN+rVV10": [0.13, 0.29, 9.2, 9.7, 10.1], "optB88-vdW": [0.12, 0.23, 9.8, 10.2, 10.5], "RPBE": [-0.01, 0.2, 10.1, 10.4, 10.7], "bonds_at_the_saddle": "Mo–I 4.18 Å", "log10_prefactor": 12.2}, {"step": "MoI2* → MoI* + I*", "rev-vdW-DF2": [0.47, 0.5, 7.4, 8.3, 9.0], "r²SCAN+rVV10": [0.5, 0.54, 6.9, 7.9, 8.6], "optB88-vdW": [0.45, 0.47, 7.7, 8.6, 9.2], "RPBE": [0.22, 0.33, 9.2, 9.8, 10.2], "bonds_at_the_saddle": "Mo–I 3.88 Å", "log10_prefactor": 12.7}, {"step": "MoI* → Mo* + I*", "rev-vdW-DF2": [0.73, 0.9, 2.8, 4.5, 5.7], "r²SCAN+rVV10": [0.82, 0.95, 2.3, 4.0, 5.3], "optB88-vdW": [0.76, 0.91, 2.7, 4.4, 5.6], "RPBE": [0.89, 0.99, 1.9, 3.7, 5.0], "bonds_at_the_saddle": "Mo–I 3.90 Å", "log10_prefactor": 12.4}, {"step": "Mo* → Mo(s)", "reaction_energy_eV": {"rev-vdW-DF2": -1.19, "r²SCAN+rVV10": -1.27, "optB88-vdW": -1.19, "RPBE": -1.09}}, {"step": "1/2 Mo(s) + Si* → 1/2 MoSi2(s)", "times": "2", "reaction_energy_eV": {"rev-vdW-DF2": -0.33, "r²SCAN+rVV10": -0.4, "optB88-vdW": -0.3, "RPBE": -0.4}}, {"step": "5/7 MoSi2(s) → 1/7 Mo5Si3(s) + Si*", "times": "7/5", "reaction_energy_eV": {"rev-vdW-DF2": 0.2, "r²SCAN+rVV10": 0.25, "optB88-vdW": 0.17, "RPBE": 0.26}}, {"step": "Si* + I* → SiI*", "rev-vdW-DF2": [0.41, 0.57, 6.0, 7.1, 7.8], "r²SCAN+rVV10": [0.35, 0.51, 6.6, 7.6, 8.2], "optB88-vdW": [0.34, 0.57, 5.9, 7.0, 7.8], "RPBE": [0.11, 0.4, 7.8, 8.6, 9.1], "bonds_at_the_saddle": "Si–I 2.52 Å", "log10_prefactor": 12.1}, {"step": "SiI* + I* → SiI2*", "note": "Its lowest proposed path only rose, with no saddle, so the barrier is a lower bound for that path.", "rev-vdW-DF2": [-0.02, 0.0, 12.6, 12.6, 12.6], "r²SCAN+rVV10": [0.19, 0.23, 10.1, 10.6, 10.8], "optB88-vdW": [-0.04, 0.0, 12.8, 12.7, 12.7], "RPBE": [0.31, 0.35, 8.9, 9.5, 9.9], "log10_prefactor": 12.6}, {"step": "SiI2* + I* → SiI3*", "rev-vdW-DF2": [0.14, 0.3, 9.0, 9.5, 9.9], "r²SCAN+rVV10": [0.03, 0.21, 9.9, 10.3, 10.6], "optB88-vdW": [0.1, 0.27, 9.3, 9.8, 10.2], "RPBE": [-0.05, 0.13, 10.8, 11.0, 11.2], "bonds_at_the_saddle": "Si–I 3.35 Å", "log10_prefactor": 12.2}, {"step": "SiI3* + I* → SiI4*, with no saddle by assumption", "note": "Many starts of SiI4* fell apart as they relaxed on the learned potential PET-MAD, so the simulation lets it split and rejoin with no saddle, beside any path that has one. DFT didn't test that.", "reaction_energy_eV": {"rev-vdW-DF2": 0.56, "r²SCAN+rVV10": 0.56, "optB88-vdW": 0.56, "RPBE": 0.63}}, {"step": "SiI4* → SiI4(g)", "rev-vdW-DF2": [2.56, 2.56, -9.3, -4.7, -1.6], "r²SCAN+rVV10": [2.46, 2.46, -8.3, -3.9, -0.9], "optB88-vdW": [2.56, 2.56, -9.3, -4.8, -1.6], "RPBE": [0.92, 0.92, 8.1, 9.7, 10.7], "log10_prefactor": 17.7}]}, {"dose": "Si3H8", "sum": "1/5 Mo5Si3(s) + Si3H8(g) → MoSi2(s) + 4 H2(g) + 8/5 Si*", "steps": [{"step": "Si3H8(g) → Si3H8*", "rev-vdW-DF2": [-2.16, 0.0, 4.9, 4.9, 4.8], "r²SCAN+rVV10": [-2.26, 0.0, 4.9, 4.9, 4.8], "optB88-vdW": [-1.95, 0.0, 4.9, 4.9, 4.8], "RPBE": [-0.95, 0.0, 4.9, 4.9, 4.8]}, {"step": "Si3H8* → SiH3SiH2SiH2* + H*", "rev-vdW-DF2": [-0.06, 0.17, 11.9, 12.2, 12.4], "r²SCAN+rVV10": [-0.14, 0.2, 11.6, 12.0, 12.2], "optB88-vdW": [0.04, 0.17, 12.0, 12.2, 12.4], "RPBE": [-0.05, 0.17, 11.9, 12.2, 12.4], "bonds_at_the_saddle": "Si–H 2.36 Å", "log10_prefactor": 13.7}, {"step": "SiH3SiH2SiH2* → SiH3SiH2* + SiH2*", "note": "In DFT further bonds parted beyond its top.", "rev-vdW-DF2": [-0.96, 0.3, 9.3, 9.8, 10.1], "r²SCAN+rVV10": [-1.04, 0.24, 10.1, 10.4, 10.6], "optB88-vdW": [-0.83, 0.47, 7.6, 8.3, 8.9], "RPBE": [-0.8, 0.47, 7.5, 8.3, 8.9], "bonds_at_the_saddle": "Si–Si 2.68 Å", "log10_prefactor": 12.5}, {"step": "SiH3SiH2* → SiH2* + SiH3*", "rev-vdW-DF2": [-0.24, 0.4, 8.7, 9.5, 10.0], "r²SCAN+rVV10": [-0.28, 0.42, 8.6, 9.4, 9.9], "optB88-vdW": [-0.19, 0.39, 8.8, 9.6, 10.1], "RPBE": [-0.2, 0.42, 8.6, 9.4, 9.9], "bonds_at_the_saddle": "Si–Si 3.31 Å", "log10_prefactor": 13.0}, {"step": "SiH3* → SiH2* + H*", "rev-vdW-DF2": [0.09, 0.1, 11.9, 12.1, 12.3], "r²SCAN+rVV10": [0.13, 0.13, 11.4, 11.7, 12.0], "optB88-vdW": [0.1, 0.1, 11.8, 12.0, 12.2], "RPBE": [0.14, 0.14, 11.3, 11.6, 11.9], "bonds_at_the_saddle": "Si–H 2.32 Å", "log10_prefactor": 13.0}, {"step": "SiH2* → SiH* + H*", "times": "3", "rev-vdW-DF2": [0.23, 0.23, 10.7, 11.2, 11.5], "r²SCAN+rVV10": [0.19, 0.19, 11.1, 11.5, 11.8], "optB88-vdW": [0.29, 0.29, 10.1, 10.6, 11.1], "RPBE": [0.28, 0.28, 10.1, 10.7, 11.1], "bonds_at_the_saddle": "Si–H 2.43 Å", "log10_prefactor": 13.2}, {"step": "SiH* → Si* + H*", "times": "3", "rev-vdW-DF2": [0.02, 0.29, 10.3, 10.8, 11.1], "r²SCAN+rVV10": [0.04, 0.39, 9.2, 9.9, 10.3], "optB88-vdW": [0.14, 0.35, 9.6, 10.2, 10.6], "RPBE": [0.16, 0.37, 9.5, 10.1, 10.5], "bonds_at_the_saddle": "Si–H 1.86 Å", "log10_prefactor": 13.3}, {"step": "1/7 Mo5Si3(s) + Si* → 5/7 MoSi2(s)", "times": "7/5", "reaction_energy_eV": {"rev-vdW-DF2": -0.2, "r²SCAN+rVV10": -0.25, "optB88-vdW": -0.17, "RPBE": -0.26}}, {"step": "2 H* → H2*", "times": "4", "rev-vdW-DF2": [-0.2, 0.04, 13.0, 13.1, 13.1], "r²SCAN+rVV10": [-0.16, 0.1, 13.0, 13.1, 13.1], "optB88-vdW": [-0.27, 0.0, 13.0, 13.1, 13.1], "RPBE": [-0.3, 0.0, 13.0, 13.1, 13.1], "bonds_at_the_saddle": "H–H 1.39 Å", "log10_prefactor": 13.4}, {"step": "H2* → H2(g)", "times": "4", "rev-vdW-DF2": [0.38, 0.38, 11.6, 12.2, 12.5], "r²SCAN+rVV10": [0.45, 0.45, 10.9, 11.5, 12.0], "optB88-vdW": [0.32, 0.32, 12.2, 12.6, 12.9], "RPBE": [0.16, 0.16, 13.0, 13.1, 13.1], "log10_prefactor": 15.5}]}]}, "competing_reactions": {"fastest_steps_of_each_reactant_and_ligand": {"MoI4*": [{"step": "MoI4* → MoI3* + I*, with no saddle by assumption", "values": "as above"}, {"step": "MoI4* → MoI3* + I*", "rev-vdW-DF2": [-0.88, 0.27, 9.9, 10.4, 10.8], "r²SCAN+rVV10": [-0.88, 0.3, 9.7, 10.2, 10.6], "optB88-vdW": [-0.81, 0.27, 10.0, 10.5, 10.9], "RPBE": [-0.79, 0.33, 9.3, 9.9, 10.3], "bonds_at_the_saddle": "Mo–I 3.29 Å", "log10_prefactor": 12.9}, {"step": "MoI4* + Si* → MoI3* + SiI*", "note": "Its top isn't a converged saddle, but is held where a learned potential's was.", "rev-vdW-DF2": [-0.47, 0.46, 7.8, 8.7, 9.3], "r²SCAN+rVV10": [-0.52, 0.5, 7.4, 8.3, 9.0], "optB88-vdW": [-0.47, 0.44, 8.1, 8.9, 9.5], "RPBE": [-0.67, 0.46, 7.9, 8.7, 9.3], "log10_prefactor": 12.8}, {"step": "MoI4* → MoI4(g)", "rev-vdW-DF2": [4.06, 4.06, -23.5, -16.2, -11.1], "r²SCAN+rVV10": [3.8, 3.8, -20.8, -14.0, -9.2], "optB88-vdW": [3.94, 3.94, -22.3, -15.2, -10.2], "RPBE": [2.04, 2.04, -2.1, 1.5, 4.0], "log10_prefactor": 19.5}], "Si3H8*": [{"step": "Si3H8* → SiH3SiH2SiH2* + H*", "values": "as above"}, {"step": "Si3H8* → SiH3SiHSiH3* + H*", "rev-vdW-DF2": [-0.19, 0.43, 9.0, 9.8, 10.3], "r²SCAN+rVV10": [-0.28, 0.39, 9.5, 10.2, 10.7], "optB88-vdW": [-0.1, 0.49, 8.4, 9.2, 9.9], "RPBE": [-0.27, 0.53, 7.9, 8.9, 9.6], "bonds_at_the_saddle": "Si–H 2.11 Å", "log10_prefactor": 13.6}, {"step": "Si3H8* → SiH3SiH2* + SiH3*", "rev-vdW-DF2": [-1.11, 0.46, 7.8, 8.8, 9.4], "r²SCAN+rVV10": [-1.31, 0.47, 7.7, 8.6, 9.3], "optB88-vdW": [-0.89, 0.43, 8.1, 9.0, 9.6], "RPBE": [-1.0, 0.39, 8.6, 9.3, 9.9], "bonds_at_the_saddle": "Si–Si 3.30 Å", "log10_prefactor": 12.8}, {"step": "Si3H8* → Si3H8(g)", "rev-vdW-DF2": [2.16, 2.16, -3.7, 0.3, 3.1], "r²SCAN+rVV10": [2.26, 2.26, -4.7, -0.5, 2.3], "optB88-vdW": [1.95, 1.95, -1.4, 2.2, 4.7], "RPBE": [0.95, 0.95, 9.2, 11.0, 12.1], "log10_prefactor": 19.3}]}, "the_precursor_alone": {"about": "One dose and purge of the precursor on the clean face at 400 °C, in rev-vdW-DF2's simulation.", "gases_given_off_less_taken_up_per_nm2": {"I2(g)": 13000, "MoI4(g)": -6600, "I(g)": 5.2, "SiI4(g)": 2.6, "MoI3(g)": 0.012}, "left_on_each_nm2": {"I*": 5.8}, "one_of_its_routes": "MoI4(g) → Mo(s) + 2 I2(g)", "steps": [{"step": "MoI4(g) → MoI4*", "values": "as above"}, {"step": "MoI4* → MoI3* + I*, with no saddle by assumption", "values": "as above"}, {"step": "MoI3* → MoI2* + I*", "values": "as above"}, {"step": "MoI2* → MoI* + I*", "values": "as above"}, {"step": "MoI* → Mo* + I*", "values": "as above"}, {"step": "2 I* → I2(g)", "times": "2", "note": "No minimum was found for I2*, whose pieces stand for it.", "rev-vdW-DF2": [2.89, 2.89, -14.8, -9.5, -5.9], "r²SCAN+rVV10": [3.02, 3.02, -16.2, -10.7, -6.9], "optB88-vdW": [2.9, 2.9, -14.9, -9.6, -6.0], "RPBE": [2.05, 2.05, -5.8, -2.2, 0.4], "log10_prefactor": 15.8}, {"step": "Mo* → Mo(s)", "values": "as above"}]}, "by_thermodynamics": {"about": "Each reactant's most favourable overall reaction by itself or with the film, whatever its rate, among the calculated solids and this network's gases, by rev-vdW-DF2's free energy at 300 °C.", "MoI4": {"reaction": "3/4 Mo3Si(s) + MoI4(g) → 1/4 Mo5Si3(s) + 2 MoI2(s)", "electronic energy, and free energy at 200, 300 and 400 °C with each gas at 1 bar, in eV": {"rev-vdW-DF2": [-2.58, -1.39, -1.16, -0.93], "r²SCAN+rVV10": [-2.49, -1.3, -1.07, -0.84], "optB88-vdW": [-2.72, -1.53, -1.3, -1.07], "RPBE": [-0.89, 0.3, 0.53, 0.76]}, "agreement": "The functionals disagree on the sign at 300 °C, where they differ by up to 1.83 eV, or 180% of its mean size."}, "Si3H8": {"reaction": "15/4 Mo3Si(s) + Si3H8(g) → 9/4 Mo5Si3(s) + 4 H2(g)", "electronic energy, and free energy at 200, 300 and 400 °C with each gas at 1 bar, in eV": {"rev-vdW-DF2": [-2.97, -4.46, -4.73, -5.01], "r²SCAN+rVV10": [-3.02, -4.5, -4.78, -5.05], "optB88-vdW": [-2.47, -3.95, -4.23, -4.51], "RPBE": [-2.47, -3.95, -4.23, -4.51]}, "agreement": "The functionals agree on the sign at 300 °C, where they differ by up to 0.55 eV, or 12% of its mean size."}}, "decomposition_in_the_gas": {"method": "Single points in Gaussian bases in our DFT code, on PBE0-D3(BJ) structures, for the single steps that a search with the learned potential OrbMol-v2 found likeliest. Saddles have transition-state theory's rates, and bonds that break without one a ceiling, from rejoining at every collision. The rates are for 10 Pa of the vapour in 100 Pa of N2, and are forward ones alone, so less is lost where the products rejoin. Surfaces, chains and routes of several steps aren't counted, and can be far faster. Against 5 measured rates of silanes' and aluminium alkyls' eliminations at high pressure, the rates were off by a mean factor of 18.1 in ωB97M-V, 19.8 in PBE0-D3(BJ) and 86.0 in r²SCAN-D4. As free-energy barriers, in ωB97M-V, 8 differences between them of over 0.2 eV (0.68 on average) were 29% off, and 100% had the right sign. So ωB97M-V missed our pass mark (tenfold, with differences under 50% off and 85% right in sign). No transition metal's rate was checked, nor the slowing at low pressure. These rates aren't in the simulation.", "MoI4": {"fastest_at_400_°C": "MoI4 → MoI3 + I", "doubts": ["Some of these results are doubtful; see the notes after them."], "log10 of a ceiling on the calculated channels' forward rate per second at 200, 300 and 400 °C": {"ωB97M-V": [-5.8, -2.7, -0.6], "PBE0-D3(BJ)": [-8.7, -5.0, -2.5], "r²SCAN-D4": [-10.2, -6.2, -3.5], "ωB97M(2)": [-9.8, -5.8, -3.2], "CCSD(T)": [-8.4, -4.8, -2.3]}, "notes_on_the_results": {"doubts": ["ωB97M-V's energy of MoI4 → MoI3 + I is 27 kJ/mol below CCSD(T)'s 251 (both electronic), so the main value is unsure."]}}, "Si3H8": {"fastest_at_400_°C": "Si3H8 → SiH3SiH + SiH4", "log10 of a ceiling on the calculated channels' forward rate per second at 200, 300 and 400 °C": {"ωB97M-V": [-6.4, -2.3, 0.6], "PBE0-D3(BJ)": [-8.8, -4.2, -1.2], "r²SCAN-D4": [-8.9, -4.2, -1.1], "ωB97M(2)": [-6.9, -2.7, 0.2], "CCSD(T)": [-7.0, -2.7, 0.2]}}}}, "simulated_growth": {"about": "Simulated every 25 °C. Growth is the metal's atoms a nm² in the last cycle, and counts from 0.15. It's unlimited, as in chemical vapour deposition, if it's over 30 or if a dose of the precursor by itself still deposits over a quarter as much after 200 to 1,900 s of it, on the shared steps, which lack any traps or routes that this cycle's add. That deposit may then still be changing, by tenfold or more. What one reactant deposits otherwise is named at about that share, and etching is a net loss of the metal. Such rates assume an endless supply of gas. Self-limited growth needn't be saturated, since the cycle may clear the residues that stop a reactant by itself. A window is where growth is self-limited, the metal's share of the deposit is within 9 at.% of the film's, the precursor doesn't go on depositing with its residues, and no foreign solid is named. One is named only if it's favoured at the end of every dose (in unlimited growth, of the precursor's), among the elements and the incomplete set of compounds, nearly all binary, that were calculated. The face also has to hold over one atom a nm² of each of its foreign elements, even if only in whole ligands, so a solid may be favoured within a window too. Of several, the one that gains most for each of its atoms is named, though another may be more stable. Where the cycles swing, and no solid passes that test in all of them, one that passes it in over half of them is named. All four functionals put every checked deposition from a halide, a carbonyl or RuO4 too far uphill, by about half of its enthalpy's mean size, so a lack of growth, or etching, may be false even where they agree.", "doubt": "Any metal from the precursor by itself grows at this compound face's rates, though it would soon cover the face, so such growth may be false. MoI3 leaves as fast as its vapour pressure in the model allows at 425 to 450 °C in r²SCAN+rVV10. That rate is an upper bound, and the pressure can be several powers of ten off, so any etching, onset or end of growth there is unsure. In rev-vdW-DF2 MoI4's dose is over 10,000 times its vapour pressure at 50 to 75 °C, so it would probably just condense there. The model doesn't let it, so any growth there may be false. In rev-vdW-DF2 at 150 to 275 °C a dose converts or removes nearly all of the main solid in the one layer within reach, so with a deeper reach it might go on.", "rev-vdW-DF2": {"°C": [100, 150, 200, 250, 300, 350, 400], "Mo in a cycle": [6.7, 13, 19, 56, 320, 1600, 6600], "Si in a cycle": [13, 26, 38, 110, 630, 3200, 13000], "Mo from the precursor alone": [0, 0.18, 3.6, 41, 300, 1600, 6600]}, "r²SCAN+rVV10": {"outcomes": {"50 to 125 °C": "no growth of Mo3Si", "150 to 175 °C": "self-limited growth, off the film's composition", "200 to 275 °C": "self-limited growth, off the film's composition; a dose converts or removes nearly all of the main solid within reach, so the amounts may depend on that assumed depth", "300 to 350 °C": "unlimited growth, off the film's composition, with solid MoI2 favoured; a dose converts or removes nearly all of the main solid within reach, so the amounts may depend on that assumed depth", "375 to 425 °C": "unlimited growth, off the film's composition, with solid MoI2 favoured", "450 to 650 °C": "unlimited growth, off the film's composition"}, "°C": [100, 150, 200, 250, 300, 350, 400], "Mo in a cycle": [0.016, 0.57, 14, 17, 25, 78, 340], "Si in a cycle": [0.033, 1.1, 29, 34, 49, 160, 690], "Mo from the precursor alone": [0, 0.006, 0.054, 1.2, 10, 64, 330], "at_125_°C_where_the_cycles_give_no_growth": {"left_on_each_nm2": {"Si*": 14, "MoI3*": 2.3, "SiI*": 0.96, "MoI2*": 0.077}, "most_limiting_step": "MoI* → Mo* + I*, in the dose and purge of MoI4. Its barrier on the bare face is 0.95 eV. Made ten times faster both ways, it raises the growth a few cycles later from 0.09 to 0.36, the most of 20 tried that pile up no residue. Over the last 20 of 200 more cycles the mean growth is 0.36 with that haste, and 0.09 without. It makes a bare adatom, which real growth may not need."}}, "optB88-vdW": {"outcomes": {"50 to 125 °C": "self-limited growth, off the film's composition", "150 to 225 °C": "self-limited growth, off the film's composition; a dose converts or removes nearly all of the main solid within reach, so the amounts may depend on that assumed depth", "250 to 300 °C": "unlimited growth, off the film's composition, with solid MoI2 favoured; a dose converts or removes nearly all of the main solid within reach, so the amounts may depend on that assumed depth", "325 to 450 °C": "unlimited growth, off the film's composition, with solid MoI2 favoured", "475 to 650 °C": "unlimited growth, off the film's composition"}, "°C": [100, 150, 200, 250, 300, 350, 400], "Mo in a cycle": [6.4, 12, 16, 32, 150, 750, 3200], "Si in a cycle": [13, 24, 32, 64, 300, 1500, 6500], "Mo from the precursor alone": [0, 0.056, 1.3, 17, 130, 740, 3200]}, "RPBE": {"outcomes": {"50 °C": "no growth of Mo3Si", "75 to 100 °C": "self-limited growth, off the film's composition", "125 to 150 °C": "self-limited growth, off the film's composition; a dose converts or removes nearly all of the main solid within reach, so the amounts may depend on that assumed depth", "175 to 225 °C": "unlimited growth, off the film's composition; a dose converts or removes nearly all of the main solid within reach, so the amounts may depend on that assumed depth", "250 to 650 °C": "unlimited growth, off the film's composition"}, "°C": [100, 150, 200, 250, 300, 350, 400], "Mo in a cycle": [3.6, 13, 39, 260, 1500, 6100, 18000], "Si in a cycle": [7.3, 26, 78, 510, 2900, 12000, 37000], "Mo from the precursor alone": [0.064, 2.2, 27, 240, 1500, 6100, 18000], "where_the_layer_swings_from_cycle_to_cycle_so_that_the_last_ones'_mean_is_given": "50 °C", "at_50_°C_where_the_cycles_give_no_growth": {"left_on_each_nm2": {"SiI*": 5.1, "MoI*": 5.0, "Si*": 1.8, "MoI2*": 0.14}}}, "rev-vdW-DF2, if every adsorbate crowds every other": {"50 °C": "no growth of Mo3Si, with solid MoI2 favoured", "75 to 100 °C": "no growth of Mo3Si", "125 to 175 °C": "self-limited growth, off the film's composition", "200 to 225 °C": "unlimited growth, off the film's composition", "250 °C": "unlimited growth, off the film's composition; a dose converts or removes nearly all of the main solid within reach, so the amounts may depend on that assumed depth", "275 to 325 °C": "unlimited growth, off the film's composition, with solid MoI2 favoured", "350 to 650 °C": "unlimited growth, off the film's composition"}, "rev-vdW-DF2, if a metal atom can join or leave the film with one halogen, as at a kink": {"50 to 75 °C": "self-limited growth, off the film's composition", "100 °C": "unlimited growth, off the film's composition, with solid MoI2 favoured; a dose converts or removes nearly all of the main solid within reach, so the amounts may depend on that assumed depth", "125 to 425 °C": "unlimited growth, off the film's composition, with solid MoI2 favoured", "450 to 650 °C": "unlimited growth, off the film's composition"}}, "one_simulated_cycle": {"about": "Cycle 4 of rev-vdW-DF2's simulation at 125 °C, on each nm². Only the largest amounts are given.", "doses": [{"dose": "MoI4", "gases_given_off_less_taken_up": {"MoI4(g)": -7.8, "SiI4(g)": 4.3, "SiI2(g)": 3.1}, "left_after_its_purge": {"SiI3*": 2.5, "MoI3*": 2.1, "MoI2*": 0.35, "SiI2*": 0.067}, "change_in_solids": {"Mo5Si3(s)": 1.4, "MoSi2(s)": 0.96}}, {"dose": "Si3H8", "gases_given_off_less_taken_up": {"H2(g)": 33, "Si3H8(g)": -8.3, "SiI4(g)": 1.9, "SiI2(g)": 0.025}, "left_after_its_purge": {"Si*": 16, "MoI3*": 2.2, "MoI2*": 0.16}, "change_in_solids": {"MoSi2(s)": 6.8, "Mo5Si3(s)": -1.4}}]}, "simulated_window_up_to_400_°C": {"rev-vdW-DF2": "none", "r²SCAN+rVV10": "none", "optB88-vdW": "none", "RPBE": "none", "agreement": "No functional has one.", "rev-vdW-DF2, if every adsorbate crowds every other": "none", "rev-vdW-DF2, if a metal atom can join or leave the film with one halogen, as at a kink": "none", "self-limited growth, without the window's other conditions": {"rev-vdW-DF2": "50 to 200 °C", "r²SCAN+rVV10": "150 to 275 °C", "optB88-vdW": "50 to 225 °C", "RPBE": "75 to 150 °C"}}}